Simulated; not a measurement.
{"formula": "GeSi", "space_group": "P-6m2", "property": "second-order optical susceptibility", "method": {"name": "r²SCAN perturbation theory to third order, for the electrons at low frequency with the ions held", "program": "The DFT code for the response for the crystal's structure, with our own scripts for the figures over directions", "known_error": "In our tests on CdTe, ZnGeP₂, GaAs and ZnO, whose gaps in r²SCAN are under 1.5 eV, the largest entries were 1.2, 1.2, 1.35 and 3.2 times those measured with infrared light (ZnO's by Zu et al., arXiv:2304.14532), and a smaller entry was far rougher."}, "notes": ["The response has local fields but no excitons, and keeps r²SCAN's own gap, which is about 0.6 eV on its k-mesh, though a mesh can miss the band edges.", "d is half of χ⁽²⁾, in Voigt's notation with x along a and z along c. Symmetry, and Kleinman's at low frequency, gives the entries that aren't listed, and all change sign in the inverted crystal.", "A powder's d is Kurtz and Perry's root mean square over orientations, which ignores phase matching. The largest d is a size, without its sign.", "A direction in square brackets is a lattice vector's."], "caution": "The crystal's structure or ground state is in some doubt; see the notes after the results.", "values": {"powder_d_pm_per_V": 0.94, "largest_d_with_pump_and_harmonic_polarised_alike_pm_per_V": 1.36, "light_polarised_for_that_d": "along [1 −1 0]", "d_pm_per_V": {"d22": -1.36}, "refractive_indices_for_light_polarised": {"across c": 3.523, "along c": 3.697}, "miller_ratio_pm_per_V": 0.001}, "structure": {"cell": {"a": 3.907, "c": 6.454}, "sites": [["Ge", "2g", 0, 0, 0.191], ["Si", "2h", "1/3", "2/3", 0.3166]], "relaxed_in": "r²SCAN", "starting_structure": "a calculated one from the Alexandria database"}, "ground_state": {"method": "r²SCAN", "program": "dft", "energy_above_hull_meV_per_atom": 24, "magnetic_order": "none"}, "notes_on_the_results": {"notes": ["Miller's ratio is the powder's d over the cube of the mean linear susceptibility. The run bounds its own numerical error at 0.01 pm/V in an entry of d, which leaves out the errors of the cutoff and the PAW data.", "The structure was relaxed with older ones.", "The remaining notes are on the crystal's structure and ground state.", "Another structure of this formula, one from the Materials Project in space group P2_1, lies 16 meV per atom below the crystal.", "At its size, the gap in r²SCAN is typically 20 to 40% too narrow, by our tests, and can be under half the real one."]}, "run_times": {"this_property": ["r²SCAN DFPT Raman tensors and χ⁽²⁾ with their ground state (4 atoms, 144 k-points, further k-points of its own for the field's response): 4.2 min on 16 vCPUs (Intel Xeon)."]}}